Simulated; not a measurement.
{"formula": "C12H8F2N2", "space_group": "P2_1/c", "property": "electric field gradients and quadrupole couplings", "method": {"name": "r²SCAN+rVV10", "program": "dft", "known_error": "In our tests on 74 crystals, 83 quadrupole couplings of various elements lay typically 10% from the measured ones, and within 25% four times in five, though small ones can be far off."}, "notes": ["The gradients are for atoms at rest. Vzz is the tensor's principal value of largest size. A coupling is the size of eQVzz/h, for the isotope's tabulated quadrupole moment Q (Stone, IAEA, INDC(NDS)-0833, 2021). A site's number counts its element's sites in the structure's order.", "Our tests had no ²H, and no ¹⁴N in a molecule. Where water or a CH₃, NH₃ or NH₄ group turns, a measured coupling is an average, and can be far smaller.", "The remaining notes are on the crystal's structure and ground state.", "In a crystal of molecules, the gap in r²SCAN+rVV10 was typically 35 to 45% narrower than by G₀W₀ in our tests."], "values": {"sites": {"C1": {"Vzz_1e21_V_per_m2": 3.12, "asymmetry": 0.08}, "C2": {"Vzz_1e21_V_per_m2": -2.24, "asymmetry": 0.53}, "C3": {"Vzz_1e21_V_per_m2": 2.31, "asymmetry": 0.22}, "C4": {"Vzz_1e21_V_per_m2": 3.13, "asymmetry": 0.12}, "C5": {"Vzz_1e21_V_per_m2": -4.56, "asymmetry": 0.78}, "C6": {"Vzz_1e21_V_per_m2": 2.46, "asymmetry": 0.24}, "H1": {"Vzz_1e21_V_per_m2": 2.88, "asymmetry": 0.05, "isotope": "2H", "quadrupole_coupling_size_MHz": 0.199, "highest_NQR_line_MHz": 0.152}, "H2": {"Vzz_1e21_V_per_m2": 2.9, "asymmetry": 0.07, "isotope": "2H", "quadrupole_coupling_size_MHz": 0.2, "highest_NQR_line_MHz": 0.154}, "H3": {"Vzz_1e21_V_per_m2": 2.91, "asymmetry": 0.04, "isotope": "2H", "quadrupole_coupling_size_MHz": 0.201, "highest_NQR_line_MHz": 0.152}, "H4": {"Vzz_1e21_V_per_m2": 2.8, "asymmetry": 0.08, "isotope": "2H", "quadrupole_coupling_size_MHz": 0.193, "highest_NQR_line_MHz": 0.149}, "N": {"Vzz_1e21_V_per_m2": -10.6, "asymmetry": 0.31, "Vzz_axis": "at 59° to its shortest bond (to N)", "isotope": "14N", "quadrupole_coupling_size_MHz": 5.24, "highest_NQR_line_MHz": 4.34}, "F": {"Vzz_1e21_V_per_m2": 26.9, "asymmetry": 0.2}}}, "structure": {"cell": {"a": 3.747, "b": 5.727, "c": 21.843, "beta": 91.5}, "sites": [["C", "4e", 0.0261, 0.0803, 0.3677], ["C", "4e", 0.0812, 0.1379, 0.4294], ["C", "4e", 0.1343, 0.2317, 0.3222], ["C", "4e", 0.241, 0.149, 0.9454], ["C", "4e", 0.2947, 0.0606, 0.8399], ["C", "4e", 0.3489, -0.004, 0.9006], ["H", "4e", 0.1025, 0.0837, 0.6441], ["H", "4e", 0.0964, 0.1907, 0.2742], ["H", "4e", 0.2741, 0.1066, 0.9933], ["H", "4e", 0.4742, 0.6697, 0.412], ["N", "4e", 0.0368, 0.0254, 0.5275], ["F", "4e", 0.4035, 0.5877, 0.296]], "relaxed_in": "r²SCAN+rVV10", "starting_structure": "a measured one from the Crystallography Open Database"}, "ground_state": {"method": "r²SCAN+rVV10", "program": "dft", "energy_above_hull_meV_per_atom": 378, "magnetic_order": "none"}, "notes_on_the_results": {"notes": ["By Löwdin's projections, N's p orbital along the axis of Vzz holds 1.56 electrons, and the two across it 1.06 each on average. These counts move charge from anions to cations, so they compare only between sites with like neighbours, and to about 0.03 electron. In our tests such counts followed large changes of a gradient, but not always those of about 10%.", "The remaining notes are on the crystal's structure and ground state.", "Its volume ends 5% smaller than in the measured structure from which it began. The calculation leaves out thermal and zero-point expansion."]}, "run_times": {"this_property": ["r²SCAN+rVV10 single point with electric field gradients (48 atoms, 80 k-points): 20 s on 16 vCPUs (Intel Xeon).", "r²SCAN+rVV10 single point (48 atoms, 80 k-points): 18 s on 16 vCPUs (Intel Xeon).", "Together these used 10 vCPU-minutes."]}}